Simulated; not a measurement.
{"formula": "C13H10BrNO2", "space_group": "P-1", "property": "refractive index and optical absorption", "method": {"name": "r²SCAN+rVV10 by independent particles, moved to HSE06's gap, without excitons, local fields, phonons or spin–orbit coupling", "program": "dft", "known_error": "In our tests on three crystals of molecules or rare-gas atoms the refractive index was 6 to 9% too high, partly because their relaxed cells are denser than the measured ones."}, "notes": ["Local fields, which are strong in a molecule or a molecular ion, would lower the index most along its bonds, and can halve the birefringence, though they hardly changed a carbonate's.", "The onsets rest on HSE06's gap, which is too narrow in such crystals, and leave out excitons, which lower a real edge and so take back much of that error, or reverse it. In our two tests, that gap lay 0.3 and 0.4 eV above the measured edge of absorption.", "Coordinates of k are in the reciprocal axes of the conventional cell.", "The remaining notes are on the crystal's structure and ground state.", "In a crystal of molecules, the gap in r²SCAN+rVV10 was typically 35 to 45% narrower than by G₀W₀ in our tests."], "values": {"refractive_index_at_long_wavelengths": 1.89, "electronic_permittivity": 3.58, "refractive_index_at_589_nm": 2.0, "refractive_index_at_589_nm_by_polarisation": {"at 27° from c": 1.61, "at 11° from a": 1.94, "at 32° from b": 2.37}, "birefringence_at_long_wavelengths": 0.607, "birefringence_at_589_nm": 0.755, "abbe_number": 9.8, "onset_of_direct_absorption_at_1_per_μm_eV": 3.22, "onset_above_band_gap_eV": 0.19, "onset_of_direct_absorption_at_10_per_μm_eV": 3.31, "direct_absorption_at_589_nm_per_μm": 0, "efficiency_of_an_ideal_solar_cell_0.5_μm_thick_by_direct_absorption_percent": 2.7}, "structure": {"cell": {"a": 5.925, "b": 8.572, "c": 11.539, "alpha": 88.75, "beta": 82.79, "gamma": 72.68}, "sites": [["C", "2i", 0.0323, 0.0859, 0.1799], ["C", "2i", 0.0567, 0.9318, 0.2264], ["C", "2i", 0.0669, 0.7216, 0.5384], ["C", "2i", 0.0846, 0.5822, 0.6067], ["C", "2i", 0.1074, 0.5873, 0.2647], ["C", "2i", 0.1075, 0.1515, 0.7899], ["C", "2i", 0.1218, 0.439, 0.3279], ["C", "2i", 0.1557, 0.8446, 0.8836], ["C", "2i", 0.1515, 0.1595, 0.4606], ["C", "2i", 0.2982, 0.0773, 0.8522], ["C", "2i", 0.3219, 0.9245, 0.9003], ["C", "2i", 0.3412, 0.3174, 0.329], ["C", "2i", 0.3546, 0.1779, 0.3934], ["H", "2i", 0.1555, 0.152, 0.1957], ["H", "2i", 0.1961, 0.8794, 0.2808], ["H", "2i", 0.1603, 0.0513, 0.5123], ["H", "2i", 0.2737, 0.6039, 0.2212], ["H", "2i", 0.2685, 0.3797, 0.6602], ["H", "2i", 0.3999, 0.6484, 0.4781], ["H", "2i", 0.4278, 0.141, 0.8622], ["H", "2i", 0.4705, 0.8667, 0.9479], ["H", "2i", 0.4983, 0.3364, 0.2794], ["H", "2i", 0.4771, 0.9169, 0.607], ["O", "2i", 0.2598, 0.7409, 0.4705], ["O", "2i", 0.2989, 0.4705, 0.6064], ["N", "2i", 0.0952, 0.3029, 0.7398], ["Br", "2i", 0.1936, 0.6304, 0.9423]], "relaxed_in": "r²SCAN+rVV10", "starting_structure": "a measured one from the Crystallography Open Database"}, "ground_state": {"method": "r²SCAN+rVV10", "program": "dft", "energy_above_hull_meV_per_atom": 267, "magnetic_order": "none"}, "notes_on_the_results": {"notes": ["Every transition is moved up by 0.74 eV, which makes the least direct gap 3.07 eV, as in HSE06. The band gap in HSE06 is 3.04 eV, and without phonons nothing is absorbed between the two.", "The transition across r²SCAN+rVV10's least direct gap, at the zone-boundary point k = (0, 0.5, 0), is forbidden or nearly so: its Kane energy 2|p|²/m is under 0.01 eV. The first transition at that point whose mean Kane energy is 1 eV or more lies 0.58 eV higher.", "Some polarisation reaches 1 per μm at 3.21 eV, and at 3.76 eV all of them do, a spread of 0.55 eV. The first polarisation lies at 45° from c and the last at 23° from c, 62° apart.", "Up to 10 eV, the mean ε₂, smoothed by 0.1 eV, has peaks of 8.0 at 3.8 eV, 1.7 at 5.0 eV, 3.3 at 6.0 eV and 2.1 at 9.3 eV.", "Sunlight (AM1.5G) offers 1.7 mA/cm² above the band gap of 3.04 eV, of which a film 500 nm thick on a mirror, with no reflection at its front, absorbs 1.1. With only the radiative loss of a perfect absorber with that gap, a film's efficiency would be 2.7%."]}, "run_times": {"this_property": ["HSE06 single point with band energies (54 atoms, 24 k-points, bands at 4 k-points): 44 s on 32 vCPUs (Intel Xeon).", "r²SCAN+rVV10 single point with independent-particle optics (54 atoms, 30 k-points, 219 bands, k·p interpolation between the k-points): 44 s on 16 vCPUs (Intel Xeon).", "r²SCAN+rVV10 single point with independent-particle optics (54 atoms, 30 k-points, 1 k-point for the optics, 71 empty bands): 34 s on 16 vCPUs (Intel Xeon).", "Together these used 44 vCPU-minutes."]}}